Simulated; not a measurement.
{"formula": "InVF4", "space_group": "C2/c", "property": "surface energy and band edges", "of": {"face": "(1 1 1)", "terminations": ["F, with F at 0.33 Å, F at 0.94 Å, F at 1.23 Å and In2V2 at 1.48 Å beneath it as cut", "F, with F at 0.33 Å, F at 0.93 Å, F at 1.23 Å and In2V2 at 1.48 Å beneath it as cut"]}, "method": {"name": "r²SCAN+U (U = 1 eV on V) on a slab", "program": "dft", "known_error": "Magnets with a gap are untested, and on ten faces of other crystals ionisation energies were on average 0.8 eV too low in r²SCAN and 0.4 eV off in HSE06, and up to 1.7 and 1.1 too low. No slab in those tests had a U."}, "notes": ["The slab was started in the crystal's magnetic order, and no other was tried at the face.", "The moments are sizes, for each element's outermost atoms, however deep those lie. Each is within a sphere whose radius is about 0.4 of its atom's shortest bond, so a change in that bond at the face changes the value by that alone.", "The cut breaks 3.8 In–F (2.47 Å) and 3.8 V–F (1.93 Å) bonds per nm², for the two new faces together.", "The slab's two sides differ, so its energy and stress are their means, and any pair of numbers is in the order of the terminations.", "The slab is bare and stoichiometric. A learned potential (PET-OMat) chose its cut and starting positions, from which r²SCAN+U relaxed it, with its middle held. A reconstruction may have been missed.", "The remaining notes are on the crystal's structure and ground state.", "In our tests on five chlorides and bromides, the gap in r²SCAN with a U was up to 1.5 eV too narrow. We have tested no fluoride, whose gap may be several eV too narrow.", "r²SCAN+U can choose the wrong magnetic order, or give one to a crystal that really has none."], "caution": "Some of these results are doubtful; see the notes after them.", "structure": {"cell": {"a": 13.287, "b": 5.118, "c": 5.466, "beta": 107.52}, "sites": [["In", "4e", 0, 0.2329, 0.25], ["V", "4c", 0.25, 0.25, 0], ["F", "8f", 0.1106, 0.3847, 0.9284], ["F", "8f", 0.2089, 0.0555, 0.6817]], "relaxed_in": "r²SCAN+U (U = 1 eV on V)", "starting_structure": "a calculated one from the Alexandria database", "slab": {"atoms": 72, "thickness_A": 20.0, "surface_cell": {"a": 7.12, "b": 7.49, "gamma": 92.3}}}, "values": {"mean_surface_energy_J_per_m2": 0.43, "ionisation_energy_eV": [5.56, 5.57], "electron_affinity_eV": [4.5, 4.5], "mean_tensile_surface_stress_averaged_over_directions_N_per_m": 0.0, "outer_atoms_move_out_from_slab_middle_A": [{"F": -0.02}, {"F": -0.16}], "moment_within_spheres_of_topmost_atoms_μB": [{"V": 1.48}, {"V": 1.48}], "their_moment_within_spheres_in_the_crystal_μB": [{"V": 1.52}, {"V": 1.52}]}, "ground_state": {"method": "r²SCAN+U", "program": "dft", "energy_above_hull_meV_per_atom": 0, "magnetic_order": "antiferromagnetic"}, "notes_on_the_results": {"notes": ["Relaxing moves F atoms by up to 1.0 Å, so the values are of a face that has rearranged, and may no longer end as it was cut.", "A calculation of the band edges in HSE06 failed.", "In the slab's middle, the orbitals that have a U started from the crystal's own filling. Near its faces they went on from a thinner slab's, which had started from that too. The free atoms were slightly shaken. Some or all of the outer V ions ended in another filling than the crystal's. The outer ions' other fillings weren't searched, and one may lie lower.", "Another cut of this face, which the learned potential puts about as low or lower, wasn't calculated to the end or failed a check."]}, "run_times": {"this_property": ["The learned potential PET-OMat, first guess at the structure, which DFT may not use (12 atoms): 10 s on 4 vCPUs (Intel Xeon).", "The learned potential PET-OMat, screening and relaxations of candidate slabs, 3 runs (at most 96 atoms): from 94 s (1 face) to 5.4 min (14 faces) on 16 vCPUs, summing to 8.7 min.", "r²SCAN+U relaxation in a fixed cell, 11 runs (spin-polarised): from 24 s (12 atoms, 72 k-points, 5 steps) to 11 min (48 atoms, 9 k-points, cell with vacuum, 11 steps) on 16 vCPUs (Intel Xeon), summing to 51 min.", "r²SCAN+U single point, 3 runs (12 atoms, spin-polarised): from 29 s to 36 s (both of those: 72 k-points) on 4 vCPUs (Intel Xeon), summing to 96 s.", "r²SCAN+U single point, 11 runs (spin-polarised): from 15 s (12 atoms, 176 k-points) to 3.8 min (72 atoms, 16 k-points, cell with vacuum) on 16 vCPUs (Intel Xeon), summing to 20 min.", "r²SCAN+U single point with band energies, 3 runs (spin-polarised, cell with vacuum): from 98 s (36 atoms, 16 k-points, bands at 38 k-points) to 7.1 min (72 atoms, 9 k-points, bands at 20 k-points) on 16 vCPUs, summing to 14 min.", "r²SCAN+U single point with band energies (12 atoms, 48 k-points, bands at 1 k-point, spin-polarised): 30 s on 4 vCPUs (Intel Xeon).", "HSE06 single point with band energies (12 atoms, 48 k-points, bands at 1 k-point, spin-polarised): 57 s on 16 vCPUs (Intel Xeon).", "HSE06 single point, 2 runs (9 k-points, spin-polarised, cell with vacuum): 40 min (24 atoms) and 4.2 h (48 atoms) on 16 vCPUs (Intel Xeon).", "HSE06 single point, unfinished (48 atoms, 4 k-points, spin-polarised, cell with vacuum): 6.3 h on 16 vCPUs (Intel Xeon).", "HSE06 single point, with its SCF unconverged (48 atoms, 9 k-points, spin-polarised, cell with vacuum): 17 min on 16 vCPUs (Intel Xeon).", "Together these used 208 vCPU-hours.", "These runs were for 4 cuts of its faces together."]}}